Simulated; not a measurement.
{"formula": "Bi2Ge2Te5", "space_group": "P-3m1", "property": "effective masses", "method": {"name": "r²SCAN+rVV10 without spin–orbit coupling or phonons, as the bare bands' conductivity masses, averaged over each edge's carriers at 300 K", "program": "The DFT code and BoltzTraP2 26.3.1", "known_error": "In our tests on two lead chalcogenides, of whose gaps spin–orbit coupling takes much, masses without it were about four times the measured ones or more."}, "notes": ["A carrier's mass is the harmonic mean over directions.", "The distance to the next band is the least at one k-point, among the states within 0.1 eV of the edge.", "Coordinates of k are in the reciprocal axes of the conventional cell.", "The remaining notes are on the crystal's structure and ground state.", "Without spin–orbit coupling, the gap in r²SCAN+rVV10 of a compound of Pb, Bi or Po can be far wider than the real one, as it is in PbTe and Bi₂Te₃.", "With spin–orbit coupling a gap in r²SCAN+rVV10 is usually too narrow, so it needn't be nearer the real one than the gap without."], "caution": "Some of these results are doubtful; see the notes after them.", "values": {"electron_mass_mₑ": 0.19, "electron_masses_by_direction_mₑ": {"in the ab plane": 0.14, "along c": 0.62}, "electron_density_of_states_mass_mₑ": 1.2, "effective_density_of_conduction_states_at_300_K_per_cm3": 3.2e+19, "conduction_bottom_at": "near k = (0.05, 0.05, 0)", "distance_to_the_next_conduction_band_eV": 0.0, "hole_mass_mₑ": 0.22, "hole_masses_by_direction_mₑ": {"in the ab plane": 0.16, "along c": 0.61}, "hole_density_of_states_mass_mₑ": 0.33, "effective_density_of_valence_states_at_300_K_per_cm3": 4.8e+18, "valence_top_at": "Γ", "distance_to_the_next_valence_band_eV": 0.19}, "structure": {"cell": {"a": 4.303, "c": 17.429}, "sites": [["Bi", "2c", 0, 0, 0.3124], ["Ge", "2d", "1/3", "2/3", 0.0966], ["Te", "1a", 0, 0, 0], ["Te", "2d", "1/3", "2/3", 0.4133], ["Te", "2d", "1/3", "2/3", 0.8087]], "relaxed_in": "r²SCAN+rVV10", "starting_structure": "a calculated one from the Materials Project"}, "ground_state": {"method": "r²SCAN+rVV10", "program": "dft", "energy_above_hull_meV_per_atom": 35, "magnetic_order": "none"}, "notes_on_the_results": {"notes": ["Spin–orbit coupling, which is left out, takes much of HSE06's gap, so the real masses may be far from these, and even several times lighter.", "Spin–orbit coupling may invert these bands, which would make these masses false."]}, "run_times": {"this_property": ["r²SCAN+rVV10 single point with band energies (9 atoms, 98 k-points, bands at 27 k-points): 16 s on 4 vCPUs (AMD EPYC).", "r²SCAN+rVV10 single point with band energies, 5 runs (9 atoms, 98 k-points): from 13 s (bands at 260 k-points) to 23 s (bands at 320 k-points) on 16 vCPUs (AMD EPYC), summing to 88 s.", "BoltzTraP2, band interpolation and Boltzmann transport (9 atoms, 6 bands, 697 irreducible k-points): 17 s on 4 vCPUs (Intel Xeon).", "Together these used 26 vCPU-minutes."]}}